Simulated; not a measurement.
{"formula": "Ag2AlSbTe4", "space_group": "I-4", "property": "lattice thermal conductivity", "of": {"temperature_K": 300}, "method": {"name": "harmonic phonons by finite displacements in r²SCAN+rVV10", "program": "Our DFT code for the forces and phonopy 4.13 for the interpolation, with our own scripts for the force constants and sums", "known_error": "In our tests of r²SCAN, 11 of 136 crystals with a measured structure had an imaginary mode, and in 7 crystals whose lowest mode was at 20i to 73i cm⁻¹, VASP's lay within 9 cm⁻¹ of it."}, "notes": ["Wavevectors q are in the reciprocal axes of the conventional cell.", "The values leave out spin–orbit coupling.", "The remaining notes are on the crystal's structure and ground state.", "r²SCAN+rVV10 puts Cu's and Ag's filled d levels too high, so such a compound's gap is typically 0.6 to 1.1 eV too narrow, and can close.", "With spin–orbit coupling a gap in r²SCAN+rVV10 is usually too narrow, so it needn't be nearer the real one than the gap without."], "values": {"conductivity_W_per_m_K": null}, "structure": {"cell": {"a": 6.465, "c": 12.782}, "sites": [["Ag", "2a", 0, 0, 0], ["Ag", "2c", 0, 0.5, 0.25], ["Al", "2b", 0, 0, 0.5], ["Sb", "2d", 0, 0.5, 0.75], ["Te", "8g", 0.2242, 0.2533, 0.3861]], "relaxed_in": "r²SCAN+rVV10", "starting_structure": "a calculated one from the Alexandria database"}, "ground_state": {"method": "r²SCAN+rVV10", "program": "our DFT code", "energy_above_hull_meV_per_atom": 121, "magnetic_order": "none"}, "notes_on_the_results": {"notes": ["No conductivity was calculated, since the Boltzmann equation needs every phonon to be real.", "There are imaginary modes at 2 of the 4 wavevectors that were calculated. The lowest calculated mode is 24i cm⁻¹ at the zone-boundary point q = (0, 0, 1). It has 68% of its kinetic energy on Te and 21% on Ag, and moves the atoms mostly perpendicular to c. So the crystal would probably distort at 0 K, unless zero-point motion prevents it. Heat can make such a structure stable, which harmonic phonons can't show."]}, "run_times": {"this_property": ["Our DFT code, r²SCAN+rVV10 single point (8 atoms, 256 k-points): 22 s on 4 vCPUs (AMD EPYC).", "Our DFT code, r²SCAN+rVV10 single point, 58 runs: from 18 s (8 atoms, 256 k-points) to 60 s (16 atoms, 128 k-points) on 16 vCPUs, summing to 36 min.", "Our DFT code, r²SCAN DFPT permittivity and Born charges with their ground state (8 atoms, 5×5×5 k-mesh, further k-points of its own for the field's response): 34 s on 16 vCPUs (AMD EPYC).", "phonopy, phonon spectrum and thermal properties from given force constants (8 atoms): 2 s on 4 vCPUs (AMD EPYC).", "phonopy, phonon density of states from given force constants (8 atoms): 2 s on 4 vCPUs (AMD EPYC).", "Together these used 9.8 vCPU-hours."]}}